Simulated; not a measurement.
{"subject": "A step of wet etching: the Si–Si bond of SiH(OSiH₃)₂–SiH₃, attacked in water by peracetic acid with HF, as an oxidant, with 3 further water molecules", "context": "The cluster is a free molecule that stands for one site of silicon's native oxide, with no lattice to hold it. The etchant is met in mixtures of HF, H₂O₂ and acetic acid. Clusters and etchants are crossed systematically, so this needn't be a workable etch, and one step's rate isn't a film's etch rate.", "cluster_smiles": "[SiH3]O[SiH:1](O[SiH3])[SiH3:2]", "etchant_smiles": "[OH:3][O:4]C(C)=O.F", "numbered_atoms": "1 is the centre, 2 leaves it, and 3 or an atom like it attacks, and parts from 4. Protons on N, O, S and halogens are free to move, so the names are of the starting forms.", "total_charge": 0, "method": {"search": "A learned potential (OrbMol-v2), with a correction for the solvent that we fitted to DFT, searched at random for the complexes, intermediates and saddles, with protons passing directly or by way of the other molecules. It kept only paths on which the named etchant breaks the named bond, though a water may bind the centre too, and which leave the cluster's other bonds whole. So an attack by another of the molecules, on another bond or on a capping group may be faster. Most of that search ran on a quicker network that we taught to copy the potential, which then refined the lowest. All structures are closed shells, so no path by way of radicals, or of the solid's own electrons and holes, was searched.", "structures_and_vibrations": "B3LYP-D4 in PySCF, in a C-PCM continuum of water with SMD's radii (but at least 2 Å for metals), then converged the lowest candidates, followed each saddle downhill to both its ends by relaxations in short steps, and gave the vibrations, by differences of its forces. Its basis is def2-SVP on H to F, and def2-TZVP on heavier atoms without the main groups' f functions, with diffuse functions on N, chalcogens and halogens. Every structure, vibration and energy here is from DFT or beyond. ", "energies": "Final energies are single points by PySCF, in the def2-TZVPD basis with density fitting, in SMD's continuum of water at 25 °C, with SMD18's radii for Br and I and at least 2 Å for each metal. Elements past Kr have def2's scalar-relativistic core potentials, and there is no other relativity, no spin–orbit coupling and no counterpoise correction. The second continuum is C-PCM, with 1.2 times the van der Waals radii (1.32 Å for H, and at least 2.4 Å for metals) and no surface tensions. The values in a vacuum are on the same structures. There most ions with two or more negative charges don't bind their last electrons, which only the basis holds in. CCSD(T) is a composite estimate of its basis limit in a vacuum, with ωB97M-V's solvation energy added: Hartree–Fock in quadruple zeta, MP2's correlation extrapolated from triple and quadruple zeta (both by PySCF), and Psi4's DLPNO-CCSD(T) less its local MP2 in triple zeta, with its normal cut-offs, but for a tight one on pairs and looser ones on triples. The bases are jun-cc-pV(n+d)Z for H, B to F and Al to Cl, cc-pwCVnZ for the d block, and aug-cc-pwCVnZ less its highest diffuse shell for the heavier p block, with core potentials from Cu on. The d block's outer cores and the heavier p block's d shells are correlated, and other cores are frozen. On 14 small reactions of ours, the local approximation was 0.014 eV (0.6% of their mean size) from canonical CCSD(T) on average, and at most 0.04 eV (3%), and bound every complex a little too weakly. ωB97M-V was repeated in def2-QZVPPD, as a check of the basis. Psi4 repeated ωB97M-V as a second code, with PCMSolver's IEF-PCM on the same spheres, in the median of five tilings. It began from PySCF's orbitals in a small basis, and took from PySCF SMD's surface tensions and any core potentials' integrals.", "charges_and_bond_orders": "Charges, Wiberg's bond orders (both in intrinsic atomic orbitals) and frontier levels are ωB97M-V's in SMD. Atoms are numbered by their lines in that point's own structure, and angles are in degrees.", "free_energies": "A free energy adds to each method's energy the zero-point and thermal terms of a rigid rotor and harmonic oscillator, with Grimme's free-rotor entropy for soft modes, at 1 mol/L. Each state is the lowest arrangement that was found for it, with no symmetry number or entropy of conformers, so values are for one bond. Changes of conformer and of hydrogen bonds, the moves of protons away from an intermediate's centre or within the reactants' and products' complexes, and a metal's uptake of water are all taken to be fast.", "barriers_and_rates": "The barrier is the largest rise in free energy along the path, from the separate reactants, their complex, or any intermediate that is reached before that rise's top. B3LYP-D4, with estimated thermal terms, judges which minima off the path are so reached. But where such a minimum seemed deep enough to raise the barrier, and its way in lay within about 30 kJ/mol of that top, ωB97M-V at 25 °C settles it for all methods. Every method's barrier is along the path that is lowest by ωB97M-V, which needn't be its own lowest. Rates are Eyring's, with no tunnelling or recrossing. The continuum is that of pure water at 25 °C at every temperature, which is a rough stand-in for a hot or concentrated bath, and its own entropy is counted in the energy. Bringing molecules together costs a gas's entropy here, so a barrier from the separate reactants probably grows too fast with temperature, by roughly 15 kJ/mol in 100 K, and these rates give no reliable activation energy."}, "known_errors": "These calculations missed their check against measurements, in every method. On 31 measured rates of molecules in water, ωB97M-V's barriers are 13 kJ/mol (17%) off on average, which is over a hundredfold in rate. It orders 49 of 53 clearly different pairs of molecules' rates rightly, but its differences are about as far off as the measured ones are large. Against 19 etch rates of Si, Ge and their compounds, each taken as one site's barrier, it's 27 kJ/mol (30%) off, and orders only 16 of 21 clear pairs rightly, so it doesn't predict selectivities. Its 22 activation energies are 30 kJ/mol (51%) too low on average. No molecule tested an oxidation, fluoride's attack on Si, or any bond of Si or Ge but Si–O, and nothing tested HfO₂, ZrO₂, a low-k film or any III–V compound but AlN. For Si–Si and Si–H bonds, ωB97M-V's barriers are 4 kJ/mol (5%) off on average against five etch rates of silicon, in baths with no oxidant. In our oxidations by peroxides, ωB97M-V is on average 14 kJ/mol (about 12% of the barrier) above CCSD(T) at 100 highest saddles whose O–O is over 1.7 Å, by up to 49, but on average level with it at 292 shorter ones. So a barrier with a long O–O is probably too high, and its choice between two mechanisms with unlike O–O lengths is unreliable. The products' complex is the lowest oxidised form that was found, which may lie further steps beyond the last saddle. In our own tests, three new searches in place of the one, with an earlier and less thorough way of following them up, moved 102 barriers by 4 kJ/mol (6%) on average, 13 of them by over 10, and by at most 26. Converging and vibrating the structures again in a triple-zeta basis on every atom moved 21 smaller cases' barriers by 1.2 kJ/mol (1.4%) on average, and by at most 4. The forces leave out the grid's response. Adding it, on a finer grid, moved 34 structures' free energies by 0.3 kJ/mol on average (0.4% of a typical barrier), and by at most 3.", "separate_reactants": {"about": "The zero of every level is the cluster alone at 1 mol/L, and the etchant together with its waters at 1 mol/L, each in the continuum. That leaves out the coming together of C₂H₄O₃ and HF from a dilute bath, whose free energy is +7 kJ/mol by ωB97M-V at 1 mol/L, from three waters round each.", "cluster": {"centre": "Si3", "centre's_charge": 1.24, "centre's_neighbours": [{"atoms": "Si3–Si4", "group": "SiH₃, which leaves", "length_ang": 2.351, "bond_order": 0.93, "charge": 0.31}, {"atoms": "Si3–O2", "group": "O(Si)", "length_ang": 1.641, "bond_order": 0.73, "charge": -1.01, "hydrogen_bonds_accepted": 0, "angle_from_the_leaving_atom": 110}, {"atoms": "Si3–O5", "group": "O(Si)", "length_ang": 1.641, "bond_order": 0.73, "charge": -1.01, "hydrogen_bonds_accepted": 0, "angle_from_the_leaving_atom": 110}, {"atoms": "Si3–H10", "group": "H", "length_ang": 1.479, "bond_order": 0.88, "charge": -0.18, "angle_from_the_leaving_atom": 114}], "highest_filled_eV": -9.711, "lowest_empty_eV": 0.897}, "etchant_with_its_waters": {"molecules": "C₂H₄O₃ + HF + 3 H₂O", "highest_filled_eV": -11.069}}, "mechanism": "oxidation in several steps", "lowest_path_found": [{"point": "the reactants' complex", "molecules": "Si₄H₁₀O₂ + C₂H₄O₃ + HF + 3 H₂O", "free_energy_at_25_C_kJ_per_mol": {"ωB97M-V": 30.9, "PBE0-D3(BJ)": 29.0, "r²SCAN-D4": 28.4, "LC-ωPBE-D3(BJ)": 28.7, "ωB97M-V in C-PCM": 37.7}, "energy_without_thermal_terms_by_ωB97M-V_kJ_per_mol": -31.4, "centre": "Si3", "centre's_charge": 1.22, "centre's_neighbours": [{"atoms": "Si3–Si6", "group": "SiH₃, which leaves", "length_ang": 2.346, "bond_order": 0.94, "charge": 0.34}, {"atoms": "Si3–O2", "group": "O(Si)", "length_ang": 1.63, "bond_order": 0.75, "charge": -1.0, "hydrogen_bonds_accepted": 0, "angle_from_the_leaving_atom": 111}, {"atoms": "Si3–O4", "group": "O(Si)", "length_ang": 1.659, "bond_order": 0.7, "charge": -1.0, "hydrogen_bonds_accepted": 1, "angle_from_the_leaving_atom": 109}, {"atoms": "Si3–H19", "group": "H", "length_ang": 1.484, "bond_order": 0.87, "charge": -0.18, "angle_from_the_leaving_atom": 114}]}, {"point": "saddle 1", "what": "Between the two ends of its descents, Si3–O7 forms, H30 moves from O13 to F12, H32 moves from O7 to O13 and H33 moves from F12 to O14.", "unstable_mode_per_cm": "117i", "that_mode_mostly_changes": ["O7–H32", "F12–H30", "Si3–O7", "O13–H32", "F12–H33"], "free_energy_at_25_C_kJ_per_mol": {"ωB97M-V": 73.4, "PBE0-D3(BJ)": 68.5, "r²SCAN-D4": 60.3, "LC-ωPBE-D3(BJ)": 69.7, "ωB97M-V in C-PCM": 83.2}, "energy_without_thermal_terms_by_ωB97M-V_kJ_per_mol": 5.5, "centre": "Si3", "centre's_charge": 1.18, "centre's_neighbours": [{"atoms": "Si3–Si6", "group": "SiH₃, which leaves", "length_ang": 2.342, "bond_order": 0.94, "charge": 0.34}, {"atoms": "Si3–O2", "group": "O(Si)", "length_ang": 1.695, "bond_order": 0.65, "charge": -0.98, "hydrogen_bonds_accepted": 1, "angle_from_the_leaving_atom": 114}, {"atoms": "Si3–O4", "group": "O(Si)", "length_ang": 1.713, "bond_order": 0.6, "charge": -1.03, "hydrogen_bonds_accepted": 0, "angle_from_the_leaving_atom": 100}, {"atoms": "Si3–O7", "group": "O(O)", "length_ang": 2.135, "bond_order": 0.27, "charge": -0.47, "hydrogen_bonds_accepted": 1, "angle_from_the_leaving_atom": 84}, {"atoms": "Si3–H19", "group": "H", "length_ang": 1.48, "bond_order": 0.86, "charge": -0.2, "angle_from_the_leaving_atom": 123}], "other_changing_bonds": [{"atoms": "O7–H32", "length_ang": 1.373, "bond_order": 0.28}, {"atoms": "F12–H30", "length_ang": 1.349, "bond_order": 0.25}, {"atoms": "F12–H33", "length_ang": 1.36, "bond_order": 0.24}, {"atoms": "O13–H30", "length_ang": 1.065, "bond_order": 0.58}, {"atoms": "O13–H32", "length_ang": 1.091, "bond_order": 0.55}, {"atoms": "O14–H33", "length_ang": 1.06, "bond_order": 0.59}]}, {"point": "intermediate 1", "what": "an adduct", "molecules": "Si₄C₂H₁₃O₅⁻ + HF + H₃O⁺ + 2 H₂O", "free_energy_at_25_C_kJ_per_mol": {"ωB97M-V": 66.7, "PBE0-D3(BJ)": 63.2, "r²SCAN-D4": 55.7, "LC-ωPBE-D3(BJ)": 64.7, "ωB97M-V in C-PCM": 73.7}, "energy_without_thermal_terms_by_ωB97M-V_kJ_per_mol": 0.4, "centre": "Si3", "centre's_charge": 1.19, "centre's_neighbours": [{"atoms": "Si3–Si6", "group": "SiH₃, which leaves", "length_ang": 2.346, "bond_order": 0.92, "charge": 0.31}, {"atoms": "Si3–O2", "group": "O(Si)", "length_ang": 1.709, "bond_order": 0.63, "charge": -0.97, "hydrogen_bonds_accepted": 1, "angle_from_the_leaving_atom": 117}, {"atoms": "Si3–O4", "group": "O(Si)", "length_ang": 1.749, "bond_order": 0.55, "charge": -1.03, "hydrogen_bonds_accepted": 0, "angle_from_the_leaving_atom": 93}, {"atoms": "Si3–O7", "group": "O(O)", "length_ang": 1.961, "bond_order": 0.37, "charge": -0.5, "hydrogen_bonds_accepted": 1, "angle_from_the_leaving_atom": 91}, {"atoms": "Si3–H19", "group": "H", "length_ang": 1.485, "bond_order": 0.86, "charge": -0.21, "angle_from_the_leaving_atom": 123}]}, {"point": "saddle 2", "what": "Between the two ends of its descents, Si6–O7 forms, Si3–Si6 breaks, O7–O8 breaks and H26 moves from O15 to O11.", "unstable_mode_per_cm": "470i", "that_mode_mostly_changes": ["O7–O8", "Si6–O7"], "free_energy_at_25_C_kJ_per_mol": {"ωB97M-V": 94.6, "PBE0-D3(BJ)": 85.1, "r²SCAN-D4": 60.3, "LC-ωPBE-D3(BJ)": 109.9, "ωB97M-V in C-PCM": 101.7}, "energy_without_thermal_terms_by_ωB97M-V_kJ_per_mol": 29.8, "centre": "Si3", "centre's_charge": 1.27, "centre's_neighbours": [{"atoms": "Si3–Si6", "group": "SiH₃, which leaves", "length_ang": 2.427, "bond_order": 0.72, "charge": 0.34}, {"atoms": "Si3–O2", "group": "O(Si)", "length_ang": 1.692, "bond_order": 0.65, "charge": -0.99, "hydrogen_bonds_accepted": 1, "angle_from_the_leaving_atom": 121}, {"atoms": "Si3–O4", "group": "O(Si)", "length_ang": 1.78, "bond_order": 0.49, "charge": -0.98, "hydrogen_bonds_accepted": 1, "angle_from_the_leaving_atom": 88}, {"atoms": "Si3–O7", "group": "O(O)", "length_ang": 1.751, "bond_order": 0.58, "charge": -0.54, "hydrogen_bonds_accepted": 0, "angle_from_the_leaving_atom": 74}, {"atoms": "Si3–H19", "group": "H", "length_ang": 1.479, "bond_order": 0.85, "charge": -0.2, "angle_from_the_leaving_atom": 127}], "other_changing_bonds": [{"atoms": "Si6–O7", "length_ang": 2.568, "bond_order": 0.16}, {"atoms": "O7–O8", "length_ang": 1.625, "bond_order": 0.74}], "other_imaginary_modes_counted_as_real_per_cm": ["37i"]}, {"point": "the products' complex", "molecules": "Si₄H₁₀O₃ + C₂H₄O₂ + HF + 3 H₂O", "free_energy_at_25_C_kJ_per_mol": {"ωB97M-V": -532.8, "PBE0-D3(BJ)": -509.1, "r²SCAN-D4": -517.5, "LC-ωPBE-D3(BJ)": -526.5, "ωB97M-V in C-PCM": -528.4}, "energy_without_thermal_terms_by_ωB97M-V_kJ_per_mol": -596.1, "centre": "Si3", "centre's_charge": 1.69, "centre's_neighbours": [{"atoms": "Si3–Si6", "group": "SiH₃(O), which leaves", "length_ang": 3.073, "bond_order": 0, "charge": 1.01}, {"atoms": "Si3–O2", "group": "O(Si)", "length_ang": 1.621, "bond_order": 0.74, "charge": -1.01, "hydrogen_bonds_accepted": 0}, {"atoms": "Si3–O4", "group": "O(Si)", "length_ang": 1.614, "bond_order": 0.75, "charge": -1.01, "hydrogen_bonds_accepted": 0}, {"atoms": "Si3–O7", "group": "O(Si)", "length_ang": 1.644, "bond_order": 0.7, "charge": -1.0, "hydrogen_bonds_accepted": 1}, {"atoms": "Si3–H19", "group": "H", "length_ang": 1.466, "bond_order": 0.84, "charge": -0.2}]}], "barrier": {"at_25_C_kJ_per_mol": {"ωB97M-V": 94.6, "PBE0-D3(BJ)": 85.1, "r²SCAN-D4": 60.3, "LC-ωPBE-D3(BJ)": 109.9, "ωB97M-V in C-PCM": 101.7}, "range_over_the_methods_kJ_per_mol": 49.6, "that_range_as_percent_of_ωB97M-V's_barrier": 52, "by_ωB97M-V_it_runs": "from the separate reactants to saddle 2", "its_parts_by_ωB97M-V_kJ_per_mol": {"energy_in_a_vacuum": 69.5, "the_continuum": -39.6, "zero_point_energy": 5.0, "thermal_enthalpy": -0.8, "minus_T_times_entropy": 60.5}, "the_same_rise_by_the_structures'_B3LYP-D4_kJ_per_mol": 81.0, "the_same_rise_in_repeats_kJ_per_mol": {"ωB97M-V/def2-QZVPPD": 97.3, "ωB97M-V by Psi4": 94.5}}, "rates": [{"celsius": 25, "barrier_by_ωB97M-V_kJ_per_mol": 94.6, "log10_of_the_rate_per_second_with_1_mol_per_L_of_etchant_with_its_parts_together": {"ωB97M-V": -3.8, "PBE0-D3(BJ)": -2.1, "r²SCAN-D4": 2.2, "LC-ωPBE-D3(BJ)": -6.5, "ωB97M-V in C-PCM": -5.0}}, {"celsius": 80, "barrier_by_ωB97M-V_kJ_per_mol": 105.7, "log10_of_the_rate_per_second_with_1_mol_per_L_of_etchant_with_its_parts_together": {"ωB97M-V": -2.8, "PBE0-D3(BJ)": -1.4, "r²SCAN-D4": 2.1, "LC-ωPBE-D3(BJ)": -5.0, "ωB97M-V in C-PCM": -3.8}}], "net_reaction": {"about": "That bond's reaction with the neutral reagent, between separate molecules in the continuum with no explicit water, each at 1 mol/L but for water, which is pure. The path's own products may differ from these, as by taking up water. Against eight measured equilibria, ωB97M-V's net reactions are 28 kJ/mol (109%) too favourable for the four in which HF replaces a borate's OH, and 6 (47%) off on average for the rest.", "smiles": "CC(=O)OO + [SiH3]O[SiH]([SiH3])O[SiH3] >> CC(=O)O + [SiH3]O[SiH](O[SiH3])O[SiH3]", "free_energy_at_25_C_kJ_per_mol": {"ωB97M-V": -555.8, "PBE0-D3(BJ)": -526.6, "r²SCAN-D4": -534.7, "LC-ωPBE-D3(BJ)": -544.7, "CCSD(T)": -562.6, "ωB97M-V in C-PCM": -555.2}, "energy_without_thermal_terms_by_ωB97M-V_kJ_per_mol": -565.2}, "other_saddles_or_held_points": {"about": "These are the structures' own B3LYP-D4 energies, with no thermal terms, above the reactants' complex. None is on the paths above.", "list": [{"between": ["the reactants' complex", "the products' complex"], "is_a_saddle": true, "energy_kJ_per_mol": 60.8, "changing_bonds_ang": ["Si–Si 2.45", "Si–O 1.79", "Si–O 2.60", "O–O 1.65", "O–H 1.42"]}]}, "starts_in_the_search": 6101, "series": ["SiH–SiH₃, with SiH₃ or OSiH₃ on the centre, in which what changes is the number of OSiH₃ groups on the centre", "SiH(OSiH₃)₂–SiH₃ with each etchant"], "structures_ang": {"the separate cluster": ["Si -0.130 -2.521 0.706", "O -0.187 -1.541 -0.617", "Si -0.222 -0.019 -1.230", "Si -2.047 1.151 -0.322", "O 1.175 0.759 -0.861", "Si 2.127 1.476 0.278", "H 1.213 -2.439 1.330", "H -1.158 -2.097 1.688", "H -0.397 -3.907 0.261", "H -0.267 -0.149 -2.703", "H -3.322 0.463 -0.657", "H -2.097 2.537 -0.858", "H -1.918 1.218 1.158", "H 3.106 2.340 -0.419", "H 1.288 2.294 1.187", "H 2.836 0.436 1.060"], "the reactants' complex": ["Si -2.125 -0.095 1.144", "O -0.825 0.881 0.886", "Si -0.143 2.289 0.431", "O 1.229 1.900 -0.418", "Si 2.809 2.414 -0.526", "Si -1.575 3.516 -0.965", "O 1.321 -2.413 -0.204", "O 1.080 -1.815 1.076", "C 2.048 -0.936 1.410", "C 1.767 -0.337 2.756", "O 3.003 -0.697 0.704", "F -1.705 -0.439 -2.297", "O -0.605 -4.113 -0.390", "O 0.671 -0.383 -1.964", "O -2.609 -2.972 -1.822", "H -2.413 -0.123 2.598", "H -3.303 0.444 0.422", "H -1.816 -1.459 0.675", "H 0.285 3.033 1.642", "H 3.521 1.470 -1.410", "H 3.416 2.452 0.823", "H 2.832 3.774 -1.115", "H -2.853 3.814 -0.267", "H -1.867 2.745 -2.201", "H -0.923 4.799 -1.339", "H 0.543 -3.080 -0.243", "H 2.537 -0.697 3.456", "H 0.772 -0.606 3.130", "H 1.863 0.755 2.678", "H -3.425 -2.902 -1.303", "H -1.368 -3.702 -0.880", "H -0.959 -4.357 0.479", "H 0.927 -1.133 -1.376", "H 0.908 0.427 -1.462", "H -2.335 -2.043 -1.986", "H -0.683 -0.407 -2.142"], "saddle 1": ["Si 3.071 -1.042 -1.052", "O 1.545 -0.477 -0.685", "Si 1.129 0.603 0.553", "O 2.695 1.278 0.718", "Si 3.836 1.642 1.828", "Si -0.043 2.497 -0.174", "O -0.746 -0.385 0.291", "O -1.540 -0.122 1.450", "C -2.811 0.199 1.171", "C -3.578 0.499 2.423", "O -3.270 0.247 0.043", "F -0.623 -3.360 -2.152", "O -0.664 -2.845 0.203", "O -0.110 -1.062 -2.701", "O -2.297 0.224 -2.517", "H 2.860 -2.177 -1.979", "H 3.885 -0.005 -1.725", "H 3.758 -1.515 0.171", "H 1.003 0.042 1.916", "H 3.811 3.094 2.144", "H 3.613 0.880 3.086", "H 5.174 1.297 1.286", "H -0.325 2.373 -1.631", "H 0.740 3.748 0.024", "H -1.346 2.672 0.520", "H -1.474 -3.190 0.615", "H -3.003 0.260 3.326", "H -3.826 1.572 2.418", "H -4.519 -0.070 2.406", "H -0.669 -3.127 -0.825", "H -0.988 -0.520 -2.629", "H -0.697 -1.756 0.250", "H -0.343 -2.080 -2.518", "H 0.475 -0.778 -1.941", "H -2.561 0.227 -1.564", "H -2.160 1.157 -2.744"], "intermediate 1": ["Si 3.087 -0.792 -1.200", "O 1.514 -0.471 -0.739", "Si 1.046 0.568 0.534", "O 2.634 1.297 0.601", "Si 3.761 1.722 1.699", "Si 0.022 2.596 -0.052", "O -0.653 -0.393 0.339", "O -1.459 0.002 1.453", "C -2.746 0.209 1.145", "C -3.528 0.625 2.353", "O -3.208 0.077 0.024", "F -0.761 -3.601 -1.850", "O -0.681 -2.993 0.422", "O -0.124 -1.248 -2.615", "O -2.114 0.262 -2.459", "H 2.969 -1.917 -2.160", "H 3.716 0.356 -1.889", "H 3.910 -1.226 -0.049", "H 1.082 0.043 1.922", "H 3.588 3.138 2.122", "H 3.681 0.864 2.913", "H 5.112 1.575 1.099", "H 0.482 2.975 -1.420", "H 0.460 3.688 0.863", "H -1.466 2.606 -0.072", "H -1.489 -3.251 0.894", "H -2.930 0.574 3.270", "H -3.874 1.658 2.192", "H -4.414 -0.021 2.437", "H -0.749 -3.355 -0.771", "H -0.981 -0.640 -2.577", "H -0.660 -1.977 0.420", "H -0.396 -2.194 -2.397", "H 0.482 -0.942 -1.863", "H -2.468 0.172 -1.539", "H -2.844 0.016 -3.049"], "saddle 2": ["Si -0.986 1.681 1.535", "O 0.138 0.512 1.200", "Si 1.283 0.333 -0.033", "O 2.657 0.273 1.097", "Si 2.698 0.732 2.693", "Si 2.340 2.262 -1.059", "O 0.246 0.807 -1.362", "O -1.058 -0.156 -1.475", "C -0.985 -1.039 -2.443", "C 0.076 -0.930 -3.491", "O -1.834 -1.945 -2.432", "F 4.653 -0.888 0.198", "O -4.591 -0.466 0.441", "O -0.948 -2.062 1.575", "O -2.884 -2.326 -0.082", "H -2.253 1.416 0.814", "H -0.466 3.011 1.140", "H -1.237 1.647 2.994", "H 1.421 -1.084 -0.432", "H 4.126 0.768 3.089", "H 1.977 -0.238 3.550", "H 2.105 2.079 2.868", "H 3.654 1.785 -1.576", "H 1.685 3.031 -2.146", "H 2.613 3.211 0.058", "H -2.511 -2.169 -1.017", "H -0.132 -1.645 -4.295", "H 0.130 0.096 -3.879", "H 1.051 -1.160 -3.036", "H 3.861 -0.420 0.555", "H -5.259 -0.360 -0.256", "H -4.134 0.391 0.483", "H -0.541 -1.168 1.531", "H -1.217 -2.181 2.499", "H -2.111 -2.211 0.590", "H -3.566 -1.587 0.105"], "the products' complex": ["Si -0.551 3.988 -0.951", "O -1.231 2.530 -1.306", "Si -1.814 1.058 -0.959", "O -2.011 0.846 0.628", "Si -2.378 1.248 2.181", "Si 0.554 -0.097 -2.541", "O -0.727 -0.064 -1.470", "O 1.858 -0.536 0.400", "C 1.416 0.251 1.233", "C 1.777 1.705 1.263", "O 0.595 -0.117 2.201", "F -0.408 -2.479 1.977", "O 0.465 -4.247 -1.361", "O 2.483 -3.210 0.132", "O -1.209 -2.554 -0.236", "H -0.688 4.259 0.499", "H 0.881 3.960 -1.327", "H -1.256 5.031 -1.730", "H -3.084 0.856 -1.664", "H -1.409 2.244 2.690", "H -2.348 0.023 3.008", "H -3.741 1.833 2.214", "H 1.513 0.981 -2.223", "H 0.023 0.107 -3.911", "H 1.181 -1.428 -2.438", "H 0.308 -1.074 2.112", "H 2.573 1.847 2.013", "H 2.154 2.023 0.284", "H 0.917 2.315 1.570", "H 1.261 -3.919 -0.865", "H -0.788 -2.516 0.938", "H 0.644 -4.046 -2.292", "H 2.513 -3.644 0.998", "H 2.197 -2.286 0.319", "H -1.044 -1.680 -0.654", "H -0.626 -3.208 -0.733"]}, "run_times": ["search by a learned potential (OrbMol-v2) plus a model of solvation (36 atoms): 1,089 s on 32 vCPUs (AMD EPYC).", "convergence of saddles, with the descents to their ends, by B3LYP-D4 in C-PCM water, in PySCF, 3 runs (36 atoms): 1,615 to 1,739 s each on 16 vCPUs (AMD EPYC).", "relaxation of the lowest candidates by B3LYP-D4 in C-PCM water, in PySCF, 3 runs (36 atoms): 883 to 1,018 s each on 16 vCPUs (AMD EPYC, Intel Xeon).", "vibrations by B3LYP-D4 in C-PCM water, in PySCF, 5 runs (36 atoms): 1,304 to 1,705 s each on 32 vCPUs (AMD EPYC, Intel Xeon).", "def2-TZVPD single points in PySCF, in four functionals in SMD water, and in ωB97M-V also in C-PCM and a vacuum, 6 runs (36 atoms): 1,256 to 1,857 s each on 8 vCPUs (AMD EPYC, Intel Xeon).", "search by a learned potential (OrbMol-v2) plus a model of solvation, 3 runs (16 to 20 atoms): 148 to 1,059 s each on 16 vCPUs (AMD EPYC).", "relaxation of the lowest candidates by B3LYP-D4 in C-PCM water, in PySCF, 4 runs (8 to 20 atoms): 30 to 468 s each on 4 vCPUs (AMD EPYC).", "vibrations by B3LYP-D4 in C-PCM water, in PySCF, 3 runs (16 to 20 atoms): 169 to 291 s each on 16 vCPUs (AMD EPYC).", "search by a learned potential (OrbMol-v2) plus a model of solvation, 2 runs (8 to 9 atoms): 22 to 279 s each on 4 vCPUs (AMD EPYC).", "vibrations by B3LYP-D4 in C-PCM water, in PySCF, 2 runs (8 to 9 atoms): 50 to 58 s each on 4 vCPUs (AMD EPYC).", "relaxation of the lowest candidates by B3LYP-D4 in C-PCM water, in PySCF (17 atoms): 175 s on 8 vCPUs (AMD EPYC).", "ωB97M-V/def2-QZVPPD single point in SMD water, in PySCF, 5 runs (36 atoms): 440 to 1,070 s each on 32 vCPUs (AMD EPYC, Intel Xeon).", "def2-TZVPD single points in PySCF, in four functionals in SMD water, and in ωB97M-V also in C-PCM and a vacuum, 5 runs (8 to 20 atoms): 44 to 372 s each on 4 vCPUs (AMD EPYC).", "ωB97M-V/def2-QZVPPD single point in SMD water, in PySCF (16 atoms): 177 s on 4 vCPUs (AMD EPYC).", "ωB97M-V/def2-QZVPPD single point in SMD water, in PySCF (20 atoms): 159 s on 8 vCPUs (AMD EPYC)."]}